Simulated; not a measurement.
{"film": "amorphous Ga₂O₃", "defect": "an oxygen vacancy", "method": "Plane-wave PAW DFT in VASP 6.6.1, with the potentials In_d, Ga_d_GW, Zn, O and H, at 450 eV, in a periodic amorphous cell of about 72 metal atoms, made self-consistent at the one k-point (¼, ¼, ¼). Each run begins with a rough one in PBEsol, which in a charged cell gives a BRMIX warning, as it starts from neutral atoms. Every run is a single point at a structure that r²SCAN relaxed in our DFT code, in a cell that a learned potential had quenched. A defect's structure is a minimum from a search about one site. It needn't be the lowest there, nor its charge the stable one. The cell has one defect for about 100 O, and a uniform background cancels any charge. Its O are matched to the perfect film's by the least movement, which also names any vacant site, and a distance from the defect is from the nearest of that site and its H. The O K edge is the absorption of X-rays by one O's 1s electron, in the dipole approximation, as the mean of three polarisations. The cell is made self-consistent, without spin, with a whole 1s electron or half of one taken from that O and from the cell, in the meta-GGA r²SCAN or LAK. With that density held, the empty levels are found at four special k-points. A line's energy is its level, plus the cost in total energy of the whole hole in the same functional, plus one constant for each method, which puts crystalline ZnO's highest peak at 537.6 eV, the median of seven published spectra, which span 1.1 eV. Lines are Gaussians, 1 eV wide at half height, and there are no vibrations or excitations of a second electron. Everything is for 528 to 548 eV. The edge is where the cross-section first reaches 0.25 Mb, the mean energy is weighted by it, and a peak is a maximum that stands out by 3% of the highest. An initial-state shift is the depth of r²SCAN's 1s level with no hole, less the mean in the perfect cell. For that, the levels of the half of the atoms that lie furthest from the defect are aligned with the perfect cell's. The O is the hydroxyl's, or at a vacancy the one within 4 Å whose level the vacancy changes most, up or down. It's compared with the O at the same site of the perfect film. A film's spectrum would be the mean over all its O. The initial-state shifts aren't corrected for the charged defect's periodic images or background. In, Ga and Zn count as bonded to O within 2.65, 2.35 and 2.5 Å, and to H within 2.45, 2.2 and 2.25, and H to O within 1.3.", "film's_making": "The film is modelled by 8 cubic, periodic and stoichiometric cells of 180 atoms, with no surface and no hydrogen of their own. A learned potential cooled each from a melt, at 10 K/ps from 1,900 to 700 K, at no pressure. r²SCAN relaxed the cells to zero pressure, though a cube keeps a shear stress of about 1 GPa, and aged them: it put a vacancy (neutral, and +2) or a proton at each O, or a hydride beside each metal atom, relaxed, undid that and relaxed again, and kept any form that was over 0.04 eV lower with no O–O or metal–metal bond. A wider search can still find lower ones. A sputtered or ALD film isn't made so, and its structure may differ.", "known_errors": "At three sites in r²SCAN with a whole hole, a 3×3×3 mesh in place of the four k-points changed the cross-section by 1% on average, and moved the edge and peaks by at most 0.1 eV, though a faint peak can come or go. No larger cell was tried, and no second code has repeated a spectrum.", "lab_check": "Six measured peaks of crystalline β-Ga₂O₃, In₂O₃ and Mg(OH)₂ were compared with our nearest ones. On the scale that we had fixed beforehand, from the highest peaks of ZnO and MgO, r²SCAN's with a whole hole were 1.0 eV off on average, or 30% of the peaks' spacing, which misses our bar of 15%. That matched different peaks of MgO, so after seeing the spectra we set the scale here on ZnO alone. On it the miss is 0.5 eV (15%) with a whole hole in either functional, which is no fresh test. Half a hole does as well on the oxides, but gives no separate first peak in the hydroxide. The heights weren't checked, and we found no measured spectrum of a film like these or of a defect.", "series": "O K edges: oxygen vacancies in amorphous Ga₂O₃", "cell": {"name": "cell 5, site 116", "atoms_with_no_defect": "Ga72 O108", "side_Å": 12.87, "film's_density_g/cm³": 5.26}, "charge": "+2", "metals_about_the_vacant_site_in_the_perfect_film": "Ga3", "atoms_within_4_Å_of_the_defect_or_described_below,_by_their_numbers_in_this_cell,_xyz_in_Å": "the vacant site: 0.00 0.00 0.00; Ga 35: 1.35 -1.20 0.70; O 133: 0.02 -1.89 -0.42; Ga 12: -0.81 -0.85 -1.70; O 136: -1.44 1.71 0.77; Ga 66: -0.29 1.04 2.12; O 139: 0.96 -0.26 2.22; O 177: 2.55 -0.44 -0.40; O 156: -0.28 0.66 -2.58; O 131: -2.53 -1.32 1.03; O 149: 0.62 3.07 -0.94; O 174: 0.69 2.61 1.92; O 165: -2.67 -0.93 -1.75; Ga 24: -0.43 3.40 0.58; Ga 45: -0.14 2.45 -2.47; O 104: -0.33 -1.67 -3.28; O 154: -1.63 0.56 3.29; O 96: 1.82 -2.84 1.62; Ga 69: -1.90 -3.17 1.25; Ga 3: 0.78 -3.78 -0.72; Ga 44: -3.06 -0.37 2.52; O 86: -0.95 -2.66 2.82", "about_this_form": ["A wider search in r²SCAN has since found a lower form at this site and charge."], "O": "atom 139", "is": "the most changed O within 4 Å", "neighbours_(and_how_many_O_each_metal_has)": "Ga at 1.82 Å (4 O), Ga at 1.83 Å (4 O), Ga at 2.18 Å (5 O)", "from_the_defect_Å": 2.43, "in_the_perfect_film": "Ga at 1.91 Å (5 O), Ga at 1.93 Å (5 O), Ga at 1.94 Å (5 O)", "moved_from_there_Å": 0.23, "initial-state_shift_in_r²SCAN_eV": 0.08, "of_which_the_change_from_the_perfect_film_eV": 0.85, "absorption_in_the_perfect_film": {"cross-section_in_Mb_at_every_0.5_eV_from_528_eV": {"r²SCAN, whole hole": "0.00 0.00 0.00 0.00 0.00 0.00 0.01 0.03 0.10 0.26 0.49 0.79 1.06 1.12 1.06 0.94 0.84 0.87 0.85 0.72 0.65 0.60 0.54 0.55 0.63 0.63 0.51 0.47 0.50 0.51 0.50 0.50 0.48 0.42 0.38 0.38 0.41 0.45 0.50 0.49 0.44", "r²SCAN, half a hole": "0.00 0.00 0.00 0.00 0.00 0.01 0.03 0.06 0.13 0.24 0.37 0.57 0.74 0.92 1.07 1.07 1.00 1.07 1.05 0.95 0.86 0.76 0.70 0.73 0.77 0.70 0.62 0.61 0.61 0.64 0.67 0.64 0.56 0.48 0.45 0.46 0.50 0.56 0.59 0.56 0.53", "LAK, whole hole": "0.00 0.00 0.00 0.00 0.00 0.00 0.01 0.04 0.11 0.26 0.47 0.75 1.02 1.10 1.05 0.93 0.85 0.87 0.81 0.69 0.63 0.56 0.51 0.53 0.61 0.61 0.48 0.45 0.49 0.50 0.50 0.50 0.47 0.41 0.38 0.39 0.41 0.45 0.49 0.47 0.43"}, "peaks_in_eV_(and_Mb)": {"r²SCAN, whole hole": "534.4 (1.12), 536.7 (0.88), 540.2 (0.65), 542.2 (0.51), 547.1 (0.51)", "r²SCAN, half a hole": "535.2 (1.09), 536.7 (1.08), 540.0 (0.77), 543.0 (0.67), 546.9 (0.59)", "LAK, whole hole": "534.5 (1.10), 540.2 (0.63), 542.3 (0.50), 547.0 (0.49)"}, "edge_eV": {"r²SCAN, whole hole": 532.49, "r²SCAN, half a hole": 532.55, "LAK, whole hole": 532.47}, "mean_energy_eV": {"r²SCAN, whole hole": 539.07, "r²SCAN, half a hole": 539.48, "LAK, whole hole": 539.08}}, "absorption_with_the_defect": {"cross-section_in_Mb_at_every_0.5_eV_from_528_eV": {"r²SCAN, whole hole": "0.00 0.00 0.00 0.00 0.00 0.00 0.02 0.12 0.25 0.38 0.63 0.87 1.06 1.17 1.08 0.94 0.77 0.63 0.66 0.79 0.76 0.57 0.48 0.48 0.51 0.53 0.50 0.45 0.42 0.40 0.38 0.38 0.40 0.42 0.43 0.44 0.44 0.46 0.46 0.48 0.47", "r²SCAN, half a hole": "0.00 0.00 0.00 0.00 0.00 0.00 0.02 0.08 0.17 0.33 0.48 0.63 0.88 1.08 1.16 1.21 1.05 0.81 0.86 1.02 0.91 0.73 0.66 0.63 0.65 0.66 0.62 0.56 0.52 0.48 0.44 0.47 0.51 0.51 0.49 0.49 0.51 0.52 0.54 0.55 0.52", "LAK, whole hole": "0.00 0.00 0.00 0.00 0.00 0.00 0.05 0.18 0.27 0.39 0.63 0.83 1.02 1.13 1.04 0.89 0.75 0.65 0.68 0.77 0.69 0.51 0.45 0.47 0.51 0.52 0.49 0.44 0.41 0.39 0.36 0.36 0.39 0.42 0.43 0.44 0.45 0.45 0.44 0.46 0.45"}, "peaks_in_eV_(and_Mb)": {"r²SCAN, whole hole": "534.4 (1.17), 537.7 (0.81), 540.4 (0.53)", "r²SCAN, half a hole": "535.4 (1.22), 537.5 (1.02)", "LAK, whole hole": "534.5 (1.13), 537.6 (0.77), 540.4 (0.52)"}, "edge_eV": {"r²SCAN, whole hole": 531.99, "r²SCAN, half a hole": 532.26, "LAK, whole hole": 531.83}, "mean_energy_eV": {"r²SCAN, whole hole": 538.81, "r²SCAN, half a hole": 539.18, "LAK, whole hole": 538.78}}, "change_from_the_perfect_film_eV": {"edge": {"r²SCAN, whole hole": -0.5, "r²SCAN, half a hole": -0.29, "LAK, whole hole": -0.64}, "mean energy": {"r²SCAN, whole hole": -0.26, "r²SCAN, half a hole": -0.3, "LAK, whole hole": -0.29}}, "run_times": ["r²SCAN ground state, with core levels and field gradients, in VASP, 2 runs (179 to 180 atoms): 489 to 764 s each on 16 vCPUs (AMD EPYC, Intel Xeon).", "r²SCAN single point with a core hole, and its absorption at that density, in VASP, 2 runs (179 to 180 atoms): 2,027 to 2,535 s each on 16 vCPUs (AMD EPYC, Intel Xeon).", "r²SCAN single point with half a core hole, and its absorption at that density, in VASP, 2 runs (179 to 180 atoms): 1,986 to 2,176 s each on 16 vCPUs (AMD EPYC, Intel Xeon).", "LAK single point with a core hole, and its absorption at that density, in VASP, 2 runs (179 to 180 atoms): 1,870 to 2,275 s each on 16 vCPUs (AMD EPYC, Intel Xeon).", "LAK ground state, with core levels and field gradients, in VASP, 2 runs (179 to 180 atoms): 644 to 895 s each on 16 vCPUs (AMD EPYC, Intel Xeon)."]}